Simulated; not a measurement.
{"formula": "Mn2AlC", "space_group": "P6_3/mmc", "property": "magnetocrystalline anisotropy and orbital moments", "method": {"name": "r²SCAN with spin–orbit coupling, in the projected form, by second variation, summed by tetrahedra", "program": "dft", "known_error": "On 20 ferromagnetic metals in our tests, given their measured structures and orders, it had the measured easy direction for 16 and the anisotropy constant within a factor of two for 10, but another order can reverse its sign. r²SCAN has no unique form for spins that can tilt. On 60 random magnets with small cells, in the DFT code but with smearing, older PAW data and coarser k-meshes, the spin–orbit part in its multicollinear form, which we trust less, differed from the projected form's by a median of 21%, and had the other sign for 6. In the projected form, second variation came within 10% of self-consistent runs for 56 of the 58 of those that had both."}, "notes": ["The anisotropy is for 0 K, and includes the dipolar energy. We haven't tested the orbital moments against measurements.", "The remaining notes are on the crystal's structure and ground state.", "r²SCAN can give a metal moments that are too large, or that the real one lacks, and can choose the wrong order."], "structure": {"cell": {"a": 2.854, "c": 12.805}, "sites": [["Mn", "4f", "1/3", "2/3", 0.5851], ["Al", "2c", "1/3", "2/3", 0.25], ["C", "2a", 0, 0, 0]], "relaxed_in": "r²SCAN", "starting_structure": "a calculated one, made by putting other elements into a structure from the Materials Project or the Crystallography Open Database and relaxing it with the learned potential PET-OMat"}, "values": {"anisotropy_constant_MJ_per_m3": -0.67, "anisotropy_energy_meV_per_magnetic_atom": -0.094, "easy_plane_at_right_angles_to": "c", "direction_is_clear_of_the_k_point_error": true, "orbital_moments_μB": {"spins along c": {"Mn": 0.015}, "spins along a": {"Mn": 0.023}}}, "ground_state": {"method": "r²SCAN", "program": "dft", "energy_above_hull_meV_per_atom": 0, "magnetic_order": "antiferromagnetic"}, "notes_on_the_results": {"notes": ["In the calculated order, spins are parallel out to 3.95 Å, and opposed in all of the Mn–Mn pairs at 4.22 Å and in none at 4.87 Å. The real crystal's pattern can be another.", "Spin–orbit coupling is added to the collinear state by second variation. In r²SCAN the spin moments within atomic spheres are Mn ±2.35, C ±0.27 μB.", "The spins lie in the plane at right angles to c. Along c they cost 0.094 meV per magnetic atom more, so K = −0.67 MJ/m³, to within about 0.02 from the k-points and how they are summed.", "In meV per magnetic atom, the energy along a less that along c is made of +0.026 from spin–orbit coupling in second variation with smearing, −0.005 from removing the smearing and −0.116 from the dipolar fields between the atoms (without a sample's shape). Half the change in each element's spin–orbit energy is Mn +0.026, Al +0.001, C +0.000. That splits what two elements cause together equally between them, and would add up to the first part if second order were exact.", "Orbital moments are means over a site's atoms, projected on orthogonalised (Löwdin) atomic orbitals, in second variation, and positive where parallel to the atom's spin.", "The dipolar part is summed over the spin density of the run without spin–orbit coupling. It leaves out each atom's field on itself, taking an atom to be all the points that lie nearest to it. With touching spheres as the atoms, it would be −0.113 meV per magnetic atom, in place of −0.116.", "In its projected form, r²SCAN sees the spin density only along the direction that is being tested, so a tilt of the spins away from that direction has no exchange field.", "The finest k-mesh has 4,056 points. The directions' energies are summed on it by tetrahedra, which have no smearing but converge more slowly with the k-mesh. The density, the spin and orbital moments and the elements' shares have a Gaussian smearing of 0.1 eV. The PAW data and the cutoff, of 528 eV, are the defaults of the DFT code."]}, "run_times": {"this_property": ["r²SCAN single point (8 atoms, 507 k-points, spin-polarised): 13 s on 4 vCPUs (Intel Xeon).", "NumPy and SciPy, dipolar sum over the spin density: 4 s on 4 vCPUs (Intel Xeon).", "r²SCAN single point with force-theorem magnetic anisotropy, continued from the converged state (8 atoms, 507 k-points, 4,056-point k-mesh for the non-self-consistent bands, spin-polarised): 1.9 min on 4 vCPUs (Intel Xeon).", "Together these used 8.7 vCPU-minutes."]}}